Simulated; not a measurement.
{"formula": "Sr2HgSbP", "space_group": "Cmc2_1", "property": "refractive index and optical absorption", "method": {"name": "r²SCAN+rVV10 by independent particles, moved to HSE06's gap, without excitons, local fields, phonons or spin–orbit coupling", "program": "dft", "known_error": "In our tests on 54 crystals with direct gaps over 1.2 eV, it missed the refractive index measured below the gap by 3% on average, while Abbe numbers were about a quarter too high, and absorption near the edge was often only half the measured."}, "notes": ["The remaining notes are on the crystal's structure and ground state.", "The ground state's two gaps alone don't show whether spin–orbit coupling has inverted the bands."], "caution": "Some of these results are doubtful; see the notes after them.", "structure": {"cell": {"a": 4.528, "b": 16.586, "c": 7.892}, "sites": [["Sr", "4a", 0, 0.0339, 0], ["Sr", "4a", 0, 0.2226, 0.3896], ["Hg", "4a", 0, 0.4055, 0.1689], ["Sb", "4a", 0, 0.422, 0.7904], ["P", "4a", 0, 0.1701, 0.7558]], "relaxed_in": "r²SCAN+rVV10", "starting_structure": "a calculated one from the Open Quantum Materials Database"}, "values": {"refractive_index_at_long_wavelengths": 3.44, "electronic_permittivity": 11.8, "refractive_index_at_589_nm": 3.9, "refractive_index_at_589_nm_by_polarisation": {"along a": 4.17, "along b": 3.59, "along c": 3.94}, "birefringence_at_long_wavelengths": 0.401, "birefringence_at_589_nm": 0.578, "abbe_number": null, "onset_of_direct_absorption_at_1_per_μm_eV": 0.67, "onset_above_band_gap_eV": 0.17, "onset_of_direct_absorption_at_10_per_μm_eV": 2.0, "direct_absorption_at_589_nm_per_μm": 12, "efficiency_of_an_ideal_solar_cell_0.5_μm_thick_by_direct_absorption_percent": 13.6}, "ground_state": {"method": "r²SCAN+rVV10", "program": "dft", "energy_above_hull_meV_per_atom": 4, "magnetic_order": "none"}, "notes_on_the_results": {"notes": ["Every transition is moved up by 0.29 eV, which makes the least direct gap 0.51 eV, as in HSE06. That is also its band gap.", "The transition across r²SCAN+rVV10's least direct gap, at Γ, is weak: its Kane energy 2|p|²/m is 0.25 eV, as a mean over polarisations (0.75 along a, 0.00 along b and 0.00 along c). The first transition at that point whose mean Kane energy is 1 eV or more lies 0.13 eV higher.", "Some polarisation reaches 1 per μm at 0.65 eV, and at 1.22 eV all of them do, a spread of 0.57 eV. By axis, it is first reached at 1.22 eV along a, 0.65 eV along b and 0.87 eV along c.", "Up to 8 eV, the mean ε₂, smoothed by 0.1 eV, has a peak of 16 at 3.0 eV.", "Light of 589 nm lies above the direct gap, so the index there is the real part of a complex one, which we haven't tested and which can change fast with the wavelength. The mean index rises by 0.6672 from 656 to 486 nm, for an Abbe number of 4.4, which doesn't count, since the crystal absorbs at or near those wavelengths.", "Sunlight (AM1.5G) offers 66.6 mA/cm² above the band gap of 0.51 eV, of which a film 500 nm thick on a mirror, with no reflection at its front, absorbs 60.0. With only the radiative loss of a perfect absorber with that gap, a film's efficiency would be 13.6%. That is as uncertain as the absorption near the edge.", "The shift exceeds the gap that it corrects, so the strength of the absorption near the edge is uncertain. If p, d or f levels of Hg and Sb form a band edge, spin–orbit coupling mixes them, which can brighten a weak or forbidden transition, though not one that parity forbids, and can shrink the spread between polarisations.", "Spin–orbit coupling may invert these bands, which would make this spectrum's edge false.", "The onsets share the error of HSE06's gap. In our tests on 27 semiconductors to which it gave under 1 eV, HSE06 missed the measured gap by 0.2 eV on average.", "The remaining notes are on the crystal's structure and ground state.", "In r²SCAN+rVV10, a gap as narrow as this crystal's is often half the real one, or less."]}, "run_times": {"this_property": ["HSE06 single point (10 atoms, 48 k-points): 36 s on 16 vCPUs (Intel Xeon).", "HSE06 single point with band energies (10 atoms, 48 k-points, bands at 4 k-points): 32 s on 16 vCPUs (AMD EPYC).", "r²SCAN+rVV10 single point with independent-particle optics (10 atoms, 144 k-points, 133 bands, k·p interpolation between the k-points): 2.7 min on 4 vCPUs (Intel Xeon).", "r²SCAN+rVV10 single point with independent-particle optics (10 atoms, 144 k-points, 1 k-point for the optics, 34 empty bands): 1.7 min on 4 vCPUs (Intel Xeon).", "Together these used 36 vCPU-minutes."]}}